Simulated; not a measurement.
{"formula": "NiNCl2", "space_group": "C2/m", "property": "band gap", "method": {"name": "HSE06, without phonons or spin–orbit coupling", "program": "dft", "known_error": "In our tests on 44 magnetic insulators of 3d metals, HSE06 missed the measured gap, mostly an edge of absorption, by 0.7 eV on average, and was usually too wide."}, "notes": ["The least direct gap is taken within one spin.", "HSE06's band edges were sought on its k-mesh, at points where the ground state's bands lie at or near their edges, and where its own levels pointed to a narrower gap. So a place that symmetry doesn't fix is usually taken from those bands, and is only rough.", "Excitations within a partly filled d shell can absorb light far below this gap.", "Coordinates of k are in the reciprocal axes of the conventional cell.", "The remaining notes are on the crystal's structure and ground state.", "r²SCAN+U+rVV10 can choose the wrong magnetic order, or give one to a crystal that really has none."], "caution": "The crystal's structure or ground state is in some doubt; see the notes after the results.", "values": {"band_gap_eV": 4.22, "gap_type": "between opposite spins", "valence_top_at": "Γ", "conduction_bottom_at": "near k = (0.42, 0, 0.42)", "least_direct_gap_eV": 4.94, "least_direct_gap_at": "near k = (0.84, 0.14, −0.14)", "sizes_of_the_largest_moments_within_atomic_spheres_μB": {"Ni": 1.68, "Cl": 0.14}}, "structure": {"cell": {"a": 17.539, "b": 3.471, "c": 5.989, "beta": 87.88}, "sites": [["Ni", "4i", 0.2503, 0, 0.2491], ["N", "4i", 0.0014, 0, 0.4086], ["Cl", "4i", 0.1736, 0, 0.9252], ["Cl", "4i", 0.3256, 0, 0.5758]], "relaxed_in": "r²SCAN+U+rVV10 (U = 2.4 eV on Ni)", "starting_structure": "a calculated one from the Alexandria database"}, "ground_state": {"method": "r²SCAN+U+rVV10", "program": "dft", "energy_above_hull_meV_per_atom": 8, "band_gap_eV": 3.18, "magnetic_order": "ferromagnetic", "kind_of_order_is_decided_in_this_method": false}, "notes_on_the_results": {"notes": ["The valence top is in the majority spin, and the conduction bottom in the other.", "The remaining notes are on the crystal's structure and ground state.", "The magnetic order is undecided, since the lowest states are too close to rank with confidence."]}, "run_times": {"this_property": ["HSE06 single point with band energies (8 atoms, 36 k-points, bands at 9 k-points, spin-polarised): 20 s on 16 vCPUs (Intel Xeon)."]}}